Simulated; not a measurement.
{"fragment": "WOCl4", "formula": "WOCl4", "covered_by": "CH3*, 6 in the cell, or 4.8 a nm²", "face": "tetragonal WSi₂(112)", "about": "Part of a network of reactions for the thermal atomic layer deposition of WSi2 on itself. The slab was cut from the crystal at rev-vdW-DF2's lattice (a = 3.226, c = 7.858 Å), and is 8.4 Å thick, with its lowest 57% of atoms held and Si outermost. In rev-vdW-DF2 it had the lowest surface energy of 19 endings of 9 low-index faces that aren't polar, each in its smallest cell, at chemical potentials midway between those of the film's equilibria with its two neighbouring solids. In rev-vdW-DF2's tests of this slab with Cl, CO and an adatom, a finer k-mesh than the energies' moved an energy of adsorption by up to 0.005 eV (0.3%), a wider cell (where the site was the same) by 0.04 eV (2.4%), and more held layers by 0.09 eV (5.5%), where the percentages are of those energies' mean size. Its outer atoms shift off their symmetric places, in patterns that lie within 0.02 eV a cell of one another. The film is taken to be this form of the crystal, though it may grow in another, or be amorphous.", "method": "Plane-wave PAW DFT in our DFT code. rev-vdW-DF2 made the structures and vibrations, from starts that learned potentials proposed, and r²SCAN+rVV10, optB88-vdW and RPBE are single points on those structures. optB88-vdW is close kin to rev-vdW-DF2, so their agreement shows little. RPBE has no dispersion, so it binds large fragments too weakly, to the slab and to each other. A star marks what is adsorbed. Energies are electronic, with no zero-point energy unless they say so. PET-MAD ran with D3 dispersion. The slab is W24Si60, with its lowest 48 atoms held, in a cell of 1.24 nm² by 30 Å, with a dipole correction. Its k-mesh is 2×2 shifted for structures and 3×3 for energies, which are extrapolated from a Gaussian smearing of 0.2 eV. Each energy had a search for lower electronic states. rev-vdW-DF2's also tested for a magnet, and the other methods have spin only where it found one. In a bond or a structure the slab's atoms are marked (s) and the layer's (l), and z is from the slab's highest atom under the layer alone. Atoms count as bonded within 1.22 times the sum of their covalent radii plus 0.1 Å, and hollows of different stacking aren't told apart. Wavenumbers are with the slab held still, so by the reduced mass the stretch of a bond to one of its atoms is too low, by up to about half where that atom is much the lighter. The layer is held still too, so the stretch of a heavy atom's bond to one of its light atoms can be several times too low. The layer's copies are spectators, and whatever the equation names is added to them. Every structure has that same count, which stay whole on the slab but are arranged anew, and its energy is taken against the layer alone, as its own search arranged it, which needn't be the lowest way. What is added can squeeze the spectators into the rest of a small cell, which can cost more than on a wide face at this coverage. Only a metal atom that is added, bare or in a complex, may bond to spectators, and not if one of its ligands is their like. Any other bond to one counts as another species, and so as another step. Whether such a layer would form, or last at a process's temperature, isn't tested here.", "the_layer_alone_in_rev-vdW-DF2": {"copies_by_their_bonds": {"C to 1 Si": 6}}, "known_errors": ["Against 9 binding energies of H, O and small molecules on Ru, Rh and Ir, derived from measurements, the mean absolute error was 0.33 eV (29% of the mean size) in rev-vdW-DF2, 0.49 (43%) in r²SCAN+rVV10, 0.33 (29%) in optB88-vdW and 0.29 (25%) in RPBE. In rev-vdW-DF2, all of them were too strong. RPBE's error is mostly that of NH₃ and two alkanes, which it binds too weakly or not at all. In rev-vdW-DF2, 7 differences between them of over 0.2 eV (0.61 on average) were 25% off, and 100% had the right sign. So rev-vdW-DF2 missed our pass mark (0.2 eV and 25%, with differences under 50% off and 85% right in sign). Trends between faces are barely tested. No measured case had a halogen, a precursor or a large ligand, or was on Mo or a compound.", "In all 26 whole reactions that were checked against tabulated enthalpies (of metal halides, carbonyls and RuO₄), all four methods put the way from the gaseous precursor to the film too far uphill, by a mean 1.6 to 1.9 eV a molecule (47% to 57% of the mean size). Their spread doesn't show this error, and how it's shared among the steps is unknown.", "That check is of clean faces. Among spectators only two values were checked, water's binding among O on Ru and CO's barrier to burning among O on Rh (with 0.44 of a layer, against the measured 0.5), and the mean absolute error was 0.18 eV (20% of the mean size) in rev-vdW-DF2, 0.33 (37%) in r²SCAN+rVV10, 0.18 (21%) in optB88-vdW and 0.27 (30%) in RPBE. These are too few for a pass.", "A lower arrangement may exist. A fragment that is no step's reactant has seldom had such a start.", "Of 161 random states and tops on covered faces, a search twice as long from another seed found one lower by over 0.1 eV for 29 (18%), by 1.12 eV at most, and only a higher one for 25. It found one for 1 of the 2 that had none.", "In 14 random cases with no spin in the narrower cells, VASP's r²SCAN+rVV10 gave the saddles' heights over their two ends within 0.008 eV of this program's on average (1.0% of their mean size), and 0.04 eV at worst."], "search": "The learned potential PET-MAD relaxed 56 starts, and then 32 changes to the lowest. The starts brought the free molecule down onto the layer or into a hole in it, or took its poses from the clean face, so a lower form may lie behind a barrier. One more had DFT's state on the clean face, held while the spectators settled. Another learned potential relaxed the lowest again. DFT relaxed 6 of the proposed structures.", "reaction": "WOCl4(g) → WOCl4*", "its_energy_eV": {"covered": {"rev-vdW-DF2": -0.77, "r²SCAN+rVV10": -0.86, "optB88-vdW": -0.98, "RPBE": -0.04, "range": "0.94 eV, 142% of their mean size (0.21 eV without RPBE)", "signs": "agree"}, "clean": {"rev-vdW-DF2": -2.32, "r²SCAN+rVV10": -2.55, "optB88-vdW": -2.41, "RPBE": -0.83}}, "rise_from_the_clean_face_eV": {"rev-vdW-DF2": 1.55, "r²SCAN+rVV10": 1.69, "optB88-vdW": 1.43, "RPBE": 0.79, "range": "0.90 eV, 66% of their mean size (0.26 eV without RPBE)", "signs": "agree"}, "in_rev-vdW-DF2": {"bonded": "it lies clear of the slab", "bonded_on_the_clean_face": "W to 1 Si and 1 W; Cl to 1 Si; O to 1 Si", "bonds_to_the_slab_Å": "none, and the nearest contact is 3.46 Å", "own_bonds_Å": {"W1–Cl2": 2.32, "W1–Cl3": 2.32, "W1–Cl4": 2.32, "W1–Cl5": 2.32, "W1–O6": 1.7}, "bader_charge_e": -0.45, "bader_charges_e": {"W1": 2.35, "Cl2": -0.5, "Cl3": -0.5, "Cl4": -0.49, "Cl5": -0.49, "O6": -0.81}, "work_function_eV": {"the_layer_alone": 4.12, "with_it": 5.43}, "moment_of_the_cell_μB": 0.47, "wavenumbers_cm-1": "20 21 25 29 47 50 53 148 151 154 200 251 255 306 353 356 364 982", "to_the_nearest_spectators_Å": ["Cl5–H(l) 2.94", "Cl4–H(l) 2.94", "W1–H(l) 3.33"], "structure_Å": "W1 0.00 0.00 4.43; Cl2 -1.60 -1.58 5.00; Cl3 1.61 1.59 4.95; Cl4 -1.57 1.60 5.03; Cl5 1.57 -1.60 5.02; O6 -0.02 -0.01 2.73; H(l) 2.61 -0.97 2.33; H(l) -0.99 2.60 2.33; H(l) -0.53 -2.50 2.29"}, "notes": ["WOCl4* is bound differently on the clean face (W to 1 Si and 1 W; Cl to 1 Si; O to 1 Si), so the two faces' values are of unlike states."], "doubts": ["Some of these results are doubtful; see the notes after them."], "notes_on_the_results": {"doubts": ["WOCl4* has no bond to the surface, but a Bader charge of -0.45 e in rev-vdW-DF2. The energy of such a transfer of charge depends on the cell's area, and these functionals tend to overstate it.", "In rev-vdW-DF2 1 of 5 starts of WOCl4* on the clean face didn't stay as they were. The lowest of those became WOCl2* + 2 Cl*, 1.57 eV below the given state, which may be short-lived."]}, "run_times": ["a search for a fragment's layers with the learned potential PET-MAD (156 atoms): 7,983 s on 16 vCPUs (AMD EPYC).", "anneals by molecular dynamics, and relaxations with a learned potential, and not DFT (108 atoms): 103 s on one shared H100.", "relaxations with a learned potential, and not DFT, 2 runs (108 to 114 atoms): 1 to 2 s each on one shared H100.", "rev-vdW-DF2 relaxation of a slab in our DFT code, 7 runs (108 to 114 atoms): 119 to 596 s each on 16 vCPUs (AMD EPYC).", "rev-vdW-DF2 single point on a slab in our DFT code, with a search for lower electronic states, 3 runs (108 atoms): 25 to 310 s each on 16 vCPUs (AMD EPYC).", "a search for a fragment's poses with the learned potential PET-MAD (90 atoms): 871 s on 16 vCPUs (AMD EPYC).", "a search for a fragment's poses among spectators with the learned potential PET-MAD (114 atoms): 421 s on 16 vCPUs (AMD EPYC).", "a search for spectators' places around a held fragment with the learned potential PET-MAD (114 atoms): 210 s on 16 vCPUs (AMD EPYC).", "r²SCAN+rVV10 single point on a slab in our DFT code, with a search for lower electronic states (108 atoms): 475 s on 16 vCPUs (Intel Xeon).", "optB88-vdW single point on a slab in our DFT code, with a search for lower electronic states (108 atoms): 44 s on 16 vCPUs (AMD EPYC).", "RPBE single point on a slab in our DFT code, with a search for lower electronic states (108 atoms): 70 s on 16 vCPUs (Intel Xeon).", "rev-vdW-DF2 single point on a slab in our DFT code, with a search for lower electronic states (114 atoms): 639 s on 32 vCPUs (Intel Xeon).", "rev-vdW-DF2 force constants of an adsorbate by finite differences in our DFT code (114 atoms): 836 s on 16 vCPUs (Intel Xeon).", "r²SCAN+rVV10 single point on a slab in our DFT code, with a search for lower electronic states (114 atoms): 264 s on 32 vCPUs (AMD EPYC).", "optB88-vdW single point on a slab in our DFT code, with a search for lower electronic states (114 atoms): 533 s on 32 vCPUs (Intel Xeon).", "RPBE single point on a slab in our DFT code, with a search for lower electronic states (114 atoms): 116 s on 32 vCPUs (AMD EPYC)."]}